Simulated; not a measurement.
{"formula": "C14H32N2O8P2", "space_group": "P-1", "property": "orbital make-up of the electronic states", "method": {"name": "r²SCAN+rVV10, with Löwdin's projections of the states", "program": "our DFT code", "known_error": "In our tests on 61 crystals, our DFT code and VASP agreed within 0.05 eV on a centre and 1 point on a share nine times in ten, but another choice of orbitals often changes a share by 10 to 60% of itself, and typically moves a centre by 0.1 eV, or by 0.3 for an early metal's d and 0.7 for a metal's p."}, "notes": ["Our DFT code projects the states on free atoms' orbitals, made orthogonal by Löwdin's method, and our own script averages over energy, so counts and shares are approximate.", "A shell's centre is the mean energy of the middle 80% of its filled states, over all its element's atoms, and its marks are the means around their 10% and 90% points. Its count includes its share of the bonds, so a formally empty shell has one too.", "Energies are from the valence-band top, and states are counted down to −12 eV. A shell may have gaps between its marks, so its centre is a mean and needn't be a level. Weight in a distant band can pull a mark far out, and the centre too.", "The shares of the highest filled and the lowest empty state are means over any states that are degenerate with them. Those within 0.3 eV can differ, since a flatter band nearby can outweigh that state.", "The rest of the states lies in shells that aren't named, such as most elements' outer s, or in no orbital, as between the atoms.", "The remaining notes are on the crystal's structure and ground state.", "In a crystal of molecules, the gap in r²SCAN+rVV10 was typically 35 to 45% narrower than by G₀W₀ in our tests."], "caution": "Some of these results are doubtful; see the notes after them.", "structure": {"cell": {"a": 8.284, "b": 8.538, "c": 8.462, "alpha": 106.85, "beta": 114.37, "gamma": 96.17}, "sites": [["C", "2i", -0.0039, 0.3701, 0.2459], ["C", "2i", 0.0421, 0.5495, 0.2586], ["C", "2i", 0.0967, 0.1878, 0.409], ["C", "2i", 0.2474, 0.1842, 0.5837], ["C", "2i", 0.2638, 0.7604, 0.2778], ["C", "2i", 0.4381, 0.795, 0.2644], ["C", "2i", 0.4974, 0.7473, 0.7647], ["H", "2i", -0.0058, 0.2814, 0.1213], ["H", "2i", 0.0371, 0.8465, 0.5953], ["H", "2i", 0.0722, 0.4326, 0.8552], ["H", "2i", 0.0618, 0.636, 0.3931], ["H", "2i", 0.095, 0.0968, 0.2857], ["H", "2i", 0.1404, 0.6614, 0.7634], ["H", "2i", 0.1571, 0.7958, 0.1747], ["H", "2i", 0.2149, 0.0622, 0.5978], ["H", "2i", 0.2043, 0.2245, 0.965], ["H", "2i", 0.2597, 0.2853, 0.707], ["H", "2i", 0.2866, 0.8366, 0.4177], ["H", "2i", 0.3336, 0.0285, 0.9263], ["H", "2i", 0.3669, 0.5059, 0.5791], ["H", "2i", 0.4002, 0.4619, 0.2777], ["H", "2i", 0.4268, 0.6991, 0.1379], ["H", "2i", 0.4632, 0.9199, 0.2546], ["P", "2i", 0.2714, 0.1102, 0.0536], ["O", "2i", 0.1299, 0.3542, 0.4083], ["O", "2i", 0.2056, 0.585, 0.2431], ["O", "2i", 0.3661, 0.8101, 0.7154], ["O", "2i", 0.4141, 0.208, 0.5741], ["N", "2i", 0.487, 0.5837, 0.6902]], "relaxed_in": "r²SCAN+rVV10", "starting_structure": "a measured one from the Crystallography Open Database"}, "values": {"filled_shells": {"C 2p": {"electrons_per_atom": 2.6, "centre_eV": -5.41, "lower_mark_eV": -8.8, "upper_mark_eV": -2.6}, "H 1s": {"electrons_per_atom": 0.7, "centre_eV": -5.38, "lower_mark_eV": -10.1, "upper_mark_eV": -1.4}, "P 3p": {"electrons_per_atom": 3.3, "centre_eV": -2.63, "lower_mark_eV": -5.9, "upper_mark_eV": -0.2}, "O 2p": {"electrons_per_atom": 4.5, "centre_eV": -3.43, "lower_mark_eV": -8.1, "upper_mark_eV": -0.4}, "N 2p": {"electrons_per_atom": 4.2, "centre_eV": -5.27, "lower_mark_eV": -9.4, "upper_mark_eV": -0.7}}, "shares_within_0.3_eV_of_the_valence_band_top_percent": {"O 2p": 56, "P 3p": 27, "C 2p": 5, "H 1s": 4, "N 2p": 3, "the rest": 5}, "shares_within_0.3_eV_of_the_conduction_band_bottom_percent": {"C 2p": 29, "P 3p": 18, "H 1s": 16, "O 2p": 11, "N 2p": 8, "the rest": 17}, "shares_of_the_highest_filled_state_percent": {"O 2p": 55, "P 3p": 29, "C 2p": 5, "H 1s": 4, "N 2p": 4, "the rest": 5}, "shares_of_the_lowest_empty_state_percent": {"C 2p": 29, "P 3p": 18, "H 1s": 17, "O 2p": 11, "N 2p": 8, "the rest": 17}}, "ground_state": {"method": "r²SCAN+rVV10", "program": "our DFT code", "energy_above_hull_meV_per_atom": 304, "magnetic_order": "none"}, "notes_on_the_results": {"notes": ["What a shell has below the lowest energy that is counted, as in the 2s bands of N, O and F, is left out, so its count can be short. That limit may run through a band here, so the marks and centres of H 1s may depend on it.", "The remaining notes are on the crystal's structure and ground state.", "Its volume ends 6% smaller than in the measured structure from which it began. The calculation leaves out thermal and zero-point expansion."]}, "run_times": {"this_property": ["Our DFT code, r²SCAN+rVV10 single point with density of states (58 atoms, 4×4×4 k-mesh, 448-point k-mesh for the density of states): 1.9 min on 16 vCPUs (AMD EPYC)."]}}